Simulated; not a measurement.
{"material": "amorphous SiO₂/largely crystalline HfO₂ with an oxide layer of 75% Ge and 25% Po", "family": "dipole layers between amorphous silica and largely crystalline hafnia", "design": {"dopant": "Po", "codopant": "Ge", "share": 75}, "added_cations_1e14_per_cm2": {"Ge": 5.44, "Po": 1.81}, "method": "Learned potentials made this structure. NEP89 quenched the two films, and PET-MAD relaxed them, and then, with every mass set to 25 u, melted the middle of the stack at 5000 K, held it at 3200 K for 4.5 ps, cooled it to 1400 K in 9 ps and then to 100 K, and relaxed it. r²SCAN at 500 eV (PAW, Γ point, dipole correction) then relaxed it for up to 12 steps, towards 0.12 eV/Å. Atoms tagged 0 stayed where the potentials put them, and those tagged 2 moved as one body. The undoped stacks' and crystalline oxides' values were calculated beforehand in the DFT code, with the same PAW files. A threshold shift is the vacuum step of a blank, which is the same stack with a layer of HfO₂, less this stack's.", "check_against_measurements": "This method missed its check: for six elements, differences between mean shifts were 0.32 V off, where 0.25 was allowed and predicting no change gives 0.44. That supports a large change's direction, and not its size. The other quantities are unchecked. No measured shift was compared for Ge. No measured shift was compared for Po.", "limits": "There is no silicon channel, gate metal or fixed charge, and the layer was put at the interface by hand. The potentials have no explicit long-range electrostatics. PET-MAD's energies favour large dipoles more than r²SCAN's do, so it probably exaggerates differences between layers. The slab's free faces can set its gap. The melt's height is fixed by an assumed volume for each oxide, which the added thickness mostly repeats.", "note": "This is one small glass. Its step scatters from glass to glass by 0.6 to 1.2 V, depending on the layer, so only the mean of many is a prediction. A state's shares are as the DFT code divides it among the atoms, and another division would give other shares.", "zero_of_the_shifts": "The blank only adds HfO₂ to HfO₂, which should shift nothing, yet its vacuum step lies 0.26 ± 0.05 V from that of the stack with no layer, for an unknown cause. So the zero of these shifts is unsure by about that much, and those from the blank were mostly more negative than the measured ones.", "threshold_shift_of_all_cells_V": {"mean": -0.609, "standard_error": 0.074, "cells": 126, "mean_from_the_stack_with_no_layer": -0.348}, "r2SCAN": {"vacuum_step_hafnia_less_silica_eV": -0.844, "slab_gap_eV": 3.329, "highest_filled_state_shares": {"O": 0.95, "Si": 0.0, "Hf": 0.05, "Ge": 0.0, "Po": 0.0}, "lowest_empty_state_shares": {"O": 0.47, "Si": 0.04, "Hf": 0.01, "Ge": 0.05, "Po": 0.43}, "threshold_shift_V": -0.618, "largest_force_left_eV_per_angstrom": 0.034, "dopants": {"Ge": {"effective_coordination_number": 4.04, "oxygen_bond_angstrom": 1.766, "share_of_its_oxygens_on_Si": 0.22, "share_of_its_oxygens_on_Hf": 0.61}, "Po": {"effective_coordination_number": 3.09, "oxygen_bond_angstrom": 2.078, "share_of_its_oxygens_on_Si": 0.33, "share_of_its_oxygens_on_Hf": 0.33}}, "Si_O_Si_bridges": 43, "oxygens_on_one_Si": 10, "O_O_bonds": 0}, "structure_from_the_learned_potentials": {"cell_angstrom": [10.5, 10.5, 29.0], "elements": "O Si O O O O O O O O O O O Si Si Si O O Si Si O O O O Si Si O Si Si O Si O Si O O O O Si O Si Si O O O Si O O O O O Si O O O O O O O Si O Si O Si O O Si Si Si Si O O O Hf O O Hf Hf O O O O O O O O O O O O Hf O O O Hf O Hf O O O O O O Hf O Hf O O Hf Hf Hf O O Hf O O O Hf Hf O O O O Hf O Hf Hf O Hf O Hf O Hf O O Hf Hf O O O Hf O O O Hf Ge O Po O O O O O O Ge O O O O Po O O O Ge Ge O Ge Ge O", "tags": "011001110001000011001101111100011001001110000010100101100001111000110011111211222221112122211112112122211122112122221122112121221122211222111212111111111111111111111111", "positions_angstrom": [[9.02, 7.674, 6.057], [9.919, 7.204, 11.213], [3.1, 6.865, 11.076], [6.569, 7.898, 8.667], [5.704, 0.952, 7.709], [3.562, 9.234, 12.254], [9.496, 0.651, 12.161], [2.28, 2.006, 9.551], [7.184, 9.766, 6.119], [5.627, 4.313, 5.491], [6.888, 3.154, 7.376], [1.004, 3.45, 11.61], [9.786, 10.264, 6.017], [10.114, 6.482, 6.395], [3.222, 9.884, 6.337], [6.782, 3.162, 5.747], [9.826, 8.535, 12.118], [3.009, 7.367, 13.833], [4.653, 4.762, 6.757], [9.652, 3.538, 6.032], [5.586, 5.868, 10.343], [2.263, 4.476, 14.78], [3.261, 10.345, 7.889], [5.722, 2.551, 9.778], [5.606, 5.771, 11.997], [2.088, 6.446, 9.854], [2.192, 10.076, 10.318], [3.509, 8.331, 15.087], [9.175, 4.836, 8.654], [6.327, 1.685, 5.257], [5.993, 0.391, 6.185], [7.892, 9.716, 10.574], [2.955, 0.081, 11.695], [0.166, 2.249, 5.89], [3.303, 5.57, 6.332], [4.955, 8.962, 14.755], [5.41, 5.811, 7.722], [2.508, 6.942, 6.749], [4.297, 0.956, 11.416], [4.997, 2.401, 11.229], [7.935, 8.587, 9.398], [2.224, 7.022, 8.342], [3.272, 8.268, 6.257], [9.987, 6.098, 7.987], [8.67, 9.215, 6.548], [1.891, 0.118, 5.716], [8.658, 7.351, 10.193], [4.352, 3.371, 7.593], [5.596, 8.671, 18.31], [10.084, 5.055, 5.585], [0.534, 0.724, 6.419], [9.664, 4.234, 10.048], [1.067, 7.062, 6.038], [1.902, 0.779, 12.709], [7.13, 5.321, 12.321], [8.748, 9.251, 8.169], [8.274, 3.358, 5.176], [9.363, 3.619, 7.615], [5.638, 2.512, 8.182], [3.698, 3.402, 11.225], [8.691, 9.729, 12.022], [5.268, 7.292, 12.458], [10.055, 4.27, 11.594], [4.597, 10.316, 5.617], [0.81, 0.624, 8.049], [6.348, 6.304, 8.922], [2.261, 3.363, 10.464], [3.666, 7.66, 12.383], [2.168, 0.381, 8.939], [7.698, 5.417, 8.918], [0.727, 7.155, 10.31], [9.991, 5.817, 12.082], [3.834, 7.527, 18.386], [2.639, 9.236, 18.133], [7.308, 0.863, 19.317], [2.038, 0.791, 23.392], [6.824, 8.578, 14.718], [7.246, 6.117, 20.188], [3.787, 7.19, 23.823], [3.787, 9.997, 23.764], [7.286, 9.998, 23.772], [7.288, 1.94, 23.822], [3.787, 4.747, 23.769], [5.681, 6.112, 18.061], [8.982, 8.345, 18.424], [7.642, 1.774, 16.532], [9.027, 4.794, 21.816], [0.248, 2.802, 16.048], [9.036, 7.515, 22.008], [9.036, 0.793, 23.394], [5.536, 10.042, 21.81], [2.09, 4.811, 9.715], [7.71, 9.52, 16.167], [5.461, 10.245, 19.572], [0.38, 8.932, 20.175], [2.037, 6.042, 23.396], [1.938, 6.636, 18.339], [4.662, 4.866, 13.066], [9.026, 10.042, 21.81], [1.74, 3.904, 17.855], [7.285, 4.749, 23.777], [5.536, 4.793, 21.815], [5.538, 0.792, 23.396], [4.186, 2.539, 15.26], [5.465, 4.803, 19.725], [0.364, 3.574, 20.072], [3.787, 1.938, 23.822], [0.288, 3.378, 22.296], [0.005, 7.036, 17.765], [1.994, 5.064, 19.666], [2.035, 4.789, 21.814], [0.399, 8.733, 16.739], [3.789, 8.627, 22.293], [2.038, 2.263, 22.004], [5.537, 7.514, 22.01], [2.034, 10.038, 21.809], [0.313, 2.307, 18.309], [8.864, 4.814, 19.699], [0.285, 9.997, 23.762], [0.288, 7.19, 23.822], [3.817, 8.872, 20.199], [7.169, 3.551, 20.178], [0.288, 8.626, 22.292], [0.426, 0.94, 19.793], [7.287, 3.383, 22.299], [9.238, 9.966, 19.641], [7.289, 7.191, 23.824], [3.788, 3.378, 22.296], [8.934, 3.161, 18.384], [6.777, 5.162, 16.339], [0.289, 1.938, 23.821], [9.036, 6.044, 23.399], [5.54, 2.265, 22.01], [5.248, 0.672, 17.556], [7.203, 7.46, 18.746], [5.538, 6.043, 23.4], [9.037, 2.266, 22.008], [0.286, 4.748, 23.767], [1.855, 0.998, 17.445], [2.158, 10.314, 19.792], [3.755, 3.687, 20.058], [2.037, 7.512, 22.006], [0.18, 5.733, 16.272], [7.287, 8.632, 22.296], [4.011, 4.242, 14.648], [9.86, 0.284, 14.939], [0.178, 1.568, 13.57], [4.872, 5.084, 15.862], [9.059, 3.4, 12.592], [3.794, 0.942, 19.708], [7.297, 3.918, 14.805], [7.308, 8.984, 20.203], [6.178, 2.656, 12.335], [8.711, 0.411, 16.302], [9.631, 0.527, 17.798], [6.022, 3.423, 17.914], [10.476, 6.007, 19.581], [3.566, 7.46, 16.406], [4.062, 2.222, 17.39], [7.62, 9.462, 13.166], [2.554, 9.675, 15.244], [7.171, 6.781, 15.374], [7.383, 2.253, 18.245], [1.714, 9.825, 16.751], [8.336, 5.823, 17.84], [1.129, 4.309, 16.134], [7.342, 3.768, 13.102], [3.835, 6.122, 19.868]]}, "structure_after_r2SCAN": {"cell_angstrom": [10.5, 10.5, 29.0], "elements": "O Si O O O O O O O O O O O Si Si Si O O Si Si O O O O Si Si O Si Si O Si O Si O O O O Si O Si Si O O O Si O O O O O Si O O O O O O O Si O Si O Si O O Si Si Si Si O O O Hf O O Hf Hf O O O O O O O O O O O O Hf O O O Hf O Hf O O O O O O Hf O Hf O O Hf Hf Hf O O Hf O O O Hf Hf O O O O Hf O Hf Hf O Hf O Hf O Hf O O Hf Hf O O O Hf O O O Hf Ge O Po O O O O O O Ge O O O O Po O O O Ge Ge O Ge Ge O", "tags": "011001110001000011001101111100011001001110000010100101100001111000110011111211222221112122211112112122211122112122221122112121221122211222111212111111111111111111111111", "positions_angstrom": [[9.02, 7.674, 6.057], [9.952, 7.181, 11.211], [3.229, 6.834, 10.944], [6.569, 7.898, 8.667], [5.704, 0.952, 7.709], [3.692, 9.192, 12.1], [9.624, 0.642, 12.007], [2.313, 1.997, 9.523], [7.184, 9.766, 6.119], [5.627, 4.313, 5.491], [6.888, 3.154, 7.376], [1.05, 3.447, 11.574], [9.786, 10.264, 6.017], [10.114, 6.482, 6.395], [3.222, 9.884, 6.337], [6.782, 3.162, 5.747], [9.851, 8.522, 12.09], [3.134, 7.298, 13.645], [4.653, 4.762, 6.757], [9.652, 3.538, 6.032], [5.6, 5.806, 10.296], [2.385, 4.34, 14.476], [3.261, 10.345, 7.889], [5.756, 2.586, 9.764], [5.728, 5.728, 11.924], [2.133, 6.406, 9.827], [2.167, 10.069, 10.305], [3.649, 8.29, 14.86], [9.175, 4.836, 8.654], [6.327, 1.685, 5.257], [5.993, 0.391, 6.185], [7.905, 9.697, 10.545], [3.017, 0.042, 11.642], [0.166, 2.249, 5.89], [3.303, 5.57, 6.332], [5.063, 8.986, 14.528], [5.41, 5.811, 7.722], [2.508, 6.942, 6.749], [4.351, 0.905, 11.295], [5.027, 2.356, 11.192], [7.95, 8.564, 9.388], [2.224, 7.022, 8.342], [3.272, 8.268, 6.257], [9.987, 6.098, 7.987], [8.67, 9.215, 6.548], [1.891, 0.118, 5.716], [8.708, 7.333, 10.165], [4.352, 3.371, 7.593], [5.789, 8.566, 18.006], [10.084, 5.055, 5.585], [0.534, 0.724, 6.419], [9.706, 4.247, 10.028], [1.067, 7.062, 6.038], [2.027, 0.76, 12.692], [7.245, 5.23, 12.179], [8.748, 9.251, 8.169], [8.274, 3.358, 5.176], [9.363, 3.619, 7.615], [5.638, 2.512, 8.182], [3.718, 3.342, 11.237], [8.769, 9.761, 11.948], [5.423, 7.269, 12.349], [10.108, 4.263, 11.564], [4.597, 10.316, 5.617], [0.81, 0.624, 8.049], [6.348, 6.304, 8.922], [2.303, 3.343, 10.444], [3.813, 7.628, 12.226], [2.168, 0.381, 8.939], [7.698, 5.417, 8.918], [0.787, 7.09, 10.354], [10.01, 5.794, 12.088], [4.017, 7.422, 18.12], [2.799, 9.132, 17.834], [7.487, 0.739, 19.066], [2.253, 0.624, 23.067], [6.91, 8.541, 14.554], [7.445, 5.971, 19.876], [4.002, 7.023, 23.499], [4.002, 9.83, 23.44], [7.501, 9.832, 23.447], [7.504, 1.774, 23.498], [4.003, 4.581, 23.445], [5.837, 6.031, 17.802], [9.189, 8.185, 18.146], [7.763, 1.685, 16.377], [9.243, 4.627, 21.491], [0.393, 2.687, 15.712], [9.251, 7.349, 21.684], [9.252, 0.627, 23.07], [5.751, 9.875, 21.486], [2.148, 4.777, 9.675], [7.841, 9.392, 16.035], [5.655, 10.133, 19.264], [0.599, 8.782, 19.836], [2.253, 5.875, 23.072], [2.144, 6.495, 18.023], [4.8, 4.825, 12.944], [9.242, 9.876, 21.486], [1.927, 3.771, 17.52], [7.5, 4.583, 23.453], [5.752, 4.627, 21.49], [5.754, 0.626, 23.071], [4.31, 2.395, 14.991], [5.628, 4.696, 19.416], [0.607, 3.436, 19.762], [4.002, 1.771, 23.497], [0.503, 3.212, 21.972], [0.221, 6.934, 17.465], [2.197, 4.923, 19.348], [2.25, 4.623, 21.489], [0.565, 8.622, 16.434], [4.004, 8.461, 21.969], [2.253, 2.096, 21.68], [5.753, 7.348, 21.686], [2.25, 9.872, 21.484], [0.5, 2.174, 18.044], [9.067, 4.728, 19.383], [0.5, 9.831, 23.437], [0.503, 7.023, 23.497], [4.013, 8.738, 19.876], [7.38, 3.37, 19.808], [0.503, 8.46, 21.968], [0.623, 0.813, 19.524], [7.503, 3.217, 21.974], [9.446, 9.815, 19.349], [7.504, 7.025, 23.5], [4.003, 3.212, 21.971], [9.159, 3.068, 18.093], [6.883, 5.085, 16.124], [0.504, 1.772, 23.496], [9.251, 5.877, 23.075], [5.755, 2.099, 21.686], [5.389, 0.543, 17.261], [7.388, 7.358, 18.45], [5.754, 5.876, 23.076], [9.253, 2.1, 21.684], [0.501, 4.581, 23.443], [2.023, 0.917, 17.149], [2.355, 10.203, 19.504], [3.952, 3.542, 19.689], [2.252, 7.346, 21.682], [0.331, 5.614, 15.978], [7.502, 8.466, 21.972], [4.132, 4.108, 14.456], [9.952, 0.231, 14.749], [0.265, 1.552, 13.454], [4.93, 4.89, 15.747], [9.136, 3.332, 12.512], [3.99, 0.817, 19.433], [7.383, 3.795, 14.66], [7.512, 8.843, 19.887], [6.225, 2.563, 12.284], [8.803, 0.321, 16.108], [9.812, 0.403, 17.548], [6.165, 3.333, 17.657], [10.683, 5.871, 19.258], [3.778, 7.389, 16.145], [4.262, 2.11, 17.104], [7.703, 9.577, 13.114], [2.662, 9.601, 14.974], [7.185, 6.687, 15.091], [7.561, 2.223, 18.11], [1.849, 9.748, 16.485], [8.476, 5.691, 17.529], [1.278, 4.192, 15.844], [7.418, 3.676, 12.968], [4.017, 5.994, 19.596]]}, "run_times": ["melt and quench of 2 cells with the learned potential PET-MAD, 64 runs (168 atoms): 3,401 to 5,595 s each on 4 vCPUs (AMD EPYC, Intel Xeon).", "r²SCAN relaxation, 128 runs (168 atoms): 415 to 2,333 s each on 16 vCPUs (AMD EPYC, Intel Xeon).", "HSE06 single point, 4 runs (168 atoms): 967 to 1,011 s each on 16 vCPUs (AMD EPYC)."]}